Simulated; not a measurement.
{"formula": "AcSnSbO6", "space_group": "P-31c", "property": "Mössbauer parameters", "of": {"nucleus": "121Sb"}, "method": {"name": "r²SCAN", "program": "dft", "known_error": "In our tests its isomer shifts missed 16 measured ones by 0.5 mm/s on average, and its quadrupole couplings missed 83 measured ones of various elements, three of them Sb's, by 10% in the median."}, "notes": ["The parameters are for atoms at rest. Velocities are for the γ ray of 37.13 keV. The coupling is eQVzz, for the ground level's tabulated quadrupole moment Q of −543 mb (Stone, IAEA, INDC(NDS)-0833, 2021).", "The isomer shift is against InSb, from the density at the nucleus by a straight line that is fitted to the measured shifts of 16 sites. In our tests that line put InSb itself at +0.47 mm/s, and not at zero. How well it ranks similar crystals hasn't been tested.", "Spin–orbit coupling is left out, which can move the gradients at and beside Sn and Sb. In our tests it moved some heavy elements' by next to nothing, and Bi's in Bi₂Se₃ by over half.", "The remaining notes are on the crystal's structure and ground state.", "The gap in r²SCAN is typically 20 to 30% too narrow, by our tests."], "structure": {"cell": {"a": 5.369, "c": 10.786}, "sites": [["Ac", "2b", 0, 0, 0], ["Sn", "2c", "1/3", "2/3", 0.25], ["Sb", "2d", "2/3", "1/3", 0.25], ["O", "12i", 0.0105, 0.3793, 0.6457]], "relaxed_in": "r²SCAN", "starting_structure": "a calculated one from the Alexandria database"}, "values": {"sites": {"Sb": {"isomer_shift_mm_per_s": 8.05, "quadrupole_coupling_mm_per_s": -1.09, "Vzz_1e21_V_per_m2": 2.49, "asymmetry": 0, "Vzz_axis": "along c"}}}, "ground_state": {"method": "r²SCAN", "program": "dft", "energy_above_hull_meV_per_atom": 0, "magnetic_order": "none"}, "notes_on_the_results": {"notes": ["By Löwdin's projections, Sb's valence shell holds 0.98 s and 1.76 p electrons, of which the p orbital along the axis of Vzz holds 0.58 electrons, and the two across it 0.59 each on average. These counts move charge from anions to cations, so they compare only between sites with like neighbours, and to about 0.03 electron. In our tests an imbalance of under 0.2 electron followed the gradient poorly. In a few test crystals an s electron was worth about −19 mm/s of shift, and a p electron +1."]}, "run_times": {"this_property": ["r²SCAN single point with electric field gradients (18 atoms, 196 k-points): 17 s on 4 vCPUs (Intel Xeon).", "r²SCAN single point (18 atoms, 196 k-points): 25 s on 4 vCPUs (Intel Xeon).", "Together these used 2.8 vCPU-minutes."]}}